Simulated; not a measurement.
{"step": "SiHF* → SiF* + H*", "face": "Mo₃Si(110)", "about": "Part of a network of reactions for the thermal atomic layer deposition of Mo3Si on itself. The slab was cut from the crystal at rev-vdW-DF2's lattice (a = 4.891 Å), and is 6.7 Å thick, with its lowest 44% of atoms held and Si outermost. In rev-vdW-DF2 it had the lowest surface energy of 15 endings of 5 low-index faces that aren't polar, each in its smallest cell, at chemical potentials midway between those of the film's equilibria with its two neighbouring solids. In rev-vdW-DF2's tests of this slab with Cl, CO and an adatom, a finer k-mesh than the energies' moved an energy of adsorption by up to 0.008 eV (0.5%), a wider cell (where the site was the same) by 0.005 eV (0.3%), and more held layers by 0.05 eV (3.1%), where the percentages are of those energies' mean size.", "method": "Plane-wave PAW DFT in our DFT code. rev-vdW-DF2 made the structures and vibrations, from starts that learned potentials proposed, and r²SCAN+rVV10, optB88-vdW and RPBE are single points on those structures. optB88-vdW is close kin to rev-vdW-DF2, so their agreement shows little, and RPBE has no dispersion, so it binds large fragments too weakly. A star marks what is adsorbed. Each fragment is alone in its cell on a clean face, where a film that grows is crowded and rough. Energies are electronic, with no zero-point energy unless they say so. The slab is Mo48Si24, with its lowest 32 atoms held, in a cell of 1.35 nm² by 22.5 Å, with a dipole correction. Its k-mesh is 2×2 shifted for structures and 3×3 shifted for energies, which are extrapolated from a Gaussian smearing of 0.2 eV. Each energy had a search for lower electronic states. rev-vdW-DF2's also tested for a magnet, and the other methods have spin only where it found one. Wavenumbers are with the slab held still, so by the reduced mass the stretch of a bond to one of its atoms is too low, by up to about half where that atom is much the lighter. Reactants and products are each at their lowest found, and apart, from runs that aren't among those timed here. Atoms count as bonded within 1.22 times the sum of their covalent radii plus 0.1 Å, and hollows of different stacking aren't told apart.", "search": "The learned potential PET-MAD began 18 scans and 40 guesses with the bonds half made, and refined the lowest, which it also tried at 24 other places. Another learned potential climbed from 32 copies of the lowest tops. DFT tried 2 of the lowest paths, and a lower one may exist. Moves between sites and conformers are taken to be faster than the step. One calculator jumped between all these structures, which is the likely cause of any warning on its trajectory's energy.", "known_errors": ["Against 15 barriers of small molecules on Ru, Rh, Ir and NiAl, derived from measurements (three are those of functionals that match molecular beams, one of them RPBE), the mean absolute error was 0.41 eV (46% of the mean size) in rev-vdW-DF2, 0.50 (55%) in r²SCAN+rVV10, 0.35 (39%) in optB88-vdW and 0.16 (18%) in RPBE. On average rev-vdW-DF2 put the 7 from the gas 0.56 eV (77%) too low, the 5 splittings on the surface 0.29 eV (31%) too low and the 3 recombinations 0.28 eV (22%) too high. In rev-vdW-DF2, 29 differences between them of over 0.2 eV (0.87 on average) were 58% off, and 86% had the right sign. So rev-vdW-DF2 missed our pass mark (0.2 eV and 25%, with differences under 50% off and 85% right in sign). RPBE met it. Trends between faces are barely tested. No measured case had a halogen, a precursor or a large ligand, or was on Mo or a silicide.", "A random 162 steps were searched again on PET-MAD alone, about three times as hard and from another seed. In rev-vdW-DF2 its top was over 0.1 eV lower (about 14% of a typical barrier) in 24, and that much higher in 11. Only 10 of the lower ones were converged saddles that lead to the products, and those were at most 0.5 eV lower.", "As a test of the program alone, VASP made r²SCAN+rVV10 single points on the same structures for 1099 steps of smaller fragments without spin. Its barriers differed from our DFT code's by a mean 0.004 eV (0.6% of their mean size), and by at most 0.03."], "outcome": "The top is a saddle that was converged on DFT's forces, with a negative curvature along its mode. DFT relaxations from its two sides gave the structures before and after it. Those could stop at 0.05 eV/Å, so either may be a shelf and no true minimum.", "top_above_the_reactants_eV": {"rev-vdW-DF2": 0.19, "r²SCAN+rVV10": 0.19, "optB88-vdW": 0.21, "RPBE": 0.2, "range": "0.02 eV, 10% of their mean size (0.02 eV without RPBE)"}, "reaction_energy_eV": {"rev-vdW-DF2": 0.25, "r²SCAN+rVV10": 0.26, "optB88-vdW": 0.3, "RPBE": 0.31, "range": "0.06 eV, 21% of their mean size (0.05 eV without RPBE)", "signs": "agree"}, "rates": {"about": "By transition-state theory, at kT/h over the highest in free energy of the top and the two sides, with no tunnelling, diffusion or count of equivalent paths. Where two fragments meet, a constant is per site, and is to be multiplied by both coverages. The adsorbate's atoms vibrate harmonically on a rigid slab, with imaginary modes and those under 50 cm⁻¹ raised to that, which understates the entropy of what is loosely bound.", "°C": [200, 300, 400], "forward": {"rev-vdW-DF2_zero_point_change_to_the_top_eV": -0.07, "rev-vdW-DF2_prefactor_over_the_top_at_300_°C_per_s": "8.4e+12", "log10_rate_constant_per_s": {"rev-vdW-DF2": [10.3, 10.9, 11.3], "r²SCAN+rVV10": [10.3, 10.8, 11.2], "optB88-vdW": [9.8, 10.4, 10.9], "RPBE": [9.8, 10.4, 10.8], "range": [0.5, 0.5, 0.5], "range_without_RPBE": [0.5, 0.5, 0.4]}}, "backward": "In every method its free energy only falls, so it's at the theory's ceiling of kT/h, about 1e13 per s."}, "in_rev-vdW-DF2": {"apart": {"SiHF*": "Si to 2 Mo and 2 Si; H to 1 Mo", "SiF*": "Si to 2 Mo and 2 Si", "H*": "H to 3 Mo"}, "along_the_path": {"before": {"eV_against_the_top_on_the_structures_mesh": -0.19, "parting_Si2–H3_Å": 1.71, "bonded": "Si to 2 Mo and 2 Si; H to 1 Mo"}, "top": {"eV_against_the_top_on_the_structures_mesh": 0.0, "parting_Si2–H3_Å": 2.45, "bonded": "Si to 2 Mo and 2 Si; H to 1 Mo"}, "after": {"eV_against_the_top_on_the_structures_mesh": -0.02, "parting_Si2–H3_Å": 2.75, "bonded": "Si to 2 Mo and 2 Si; H to 1 Mo and 1 Si"}}, "at_the_top": {"bonds_to_the_slab_Å": {"Si2–Mo(s)": [2.45, 2.48], "Si2–Si(s)": [2.5, 2.51], "H3–Mo(s)": [1.78]}, "own_bonds_Å": {"F1–Si2": 1.61}, "bader_charge_e": -0.38, "bader_charges_e": {"F1": -0.85, "Si2": 0.77, "H3": -0.3}, "work_function_eV": {"clean": 4.7, "with_it": 4.92}, "d_band_centre_of_the_bonded_atoms_when_clean_eV": -0.28, "largest_move_of_a_slab_atom_Å": 0.18, "wavenumbers_cm-1": "434i 96 119 203 246 272 546 864 1608", "structure_Å": "F1 0.00 0.00 2.95; Si2 -0.02 -0.14 1.35; H3 -0.95 2.12 1.12; Mo(s) 0.34 -1.66 -0.53; Mo(s) -0.44 1.49 -0.46; Si(s) -2.06 -0.74 0.01; Si(s) 1.97 0.56 0.01"}}, "notes": ["In rev-vdW-DF2, r²SCAN+rVV10, optB88-vdW, RPBE the top lies below the reactants or the products, so the barrier is only the rise to the higher of those."], "run_times": ["a search for a fragment's poses with the learned potential PET-MAD (75 atoms): 153 s on 16 vCPUs (AMD EPYC).", "a search for a step's saddles with the learned potential PET-MAD (75 atoms): 631 s on 16 vCPUs (AMD EPYC).", "rev-vdW-DF2 search for a saddle and its ends in our DFT code, with the learned potential PET-MAD choosing the steps (75 atoms): 493 s on 16 vCPUs (AMD EPYC).", "rev-vdW-DF2 relaxation of a slab in our DFT code (72 atoms): 31 s on 16 vCPUs (AMD EPYC).", "rev-vdW-DF2 single point on a slab in our DFT code, with a search for lower electronic states, 3 runs (72 to 75 atoms): 19 to 366 s each on 16 vCPUs (AMD EPYC).", "r²SCAN+rVV10 single point on a slab in our DFT code, with a search for lower electronic states, 2 runs (72 to 75 atoms): 95 to 217 s each on 16 vCPUs (AMD EPYC).", "optB88-vdW single point on a slab in our DFT code, with a search for lower electronic states, 2 runs (72 to 75 atoms): 30 to 71 s each on 16 vCPUs (AMD EPYC).", "RPBE single point on a slab in our DFT code, with a search for lower electronic states, 2 runs (72 to 75 atoms): 39 to 59 s each on 16 vCPUs (AMD EPYC).", "searches for saddles and their ends with a learned potential, and not DFT (75 atoms): 19 s on one shared H100.", "rev-vdW-DF2 force constants of an adsorbate by finite differences in our DFT code (75 atoms): 371 s on 16 vCPUs (AMD EPYC)."]}